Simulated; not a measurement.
{"material": "amorphous SiO₂/largely crystalline HfO₂ with an oxide layer of 75% Sr and 25% V", "family": "dipole layers between amorphous silica and largely crystalline hafnia", "design": {"dopant": "V", "codopant": "Sr", "share": 75}, "added_cations_1e14_per_cm2": {"Sr": 5.44, "V": 1.81}, "method": "Learned potentials made this structure. NEP89 quenched the two films, and PET-MAD relaxed them, and then, with every mass set to 25 u, melted the middle of the stack at 5000 K, held it at 3200 K for 4.5 ps, cooled it to 1400 K in 9 ps and then to 100 K, and relaxed it. r²SCAN at 500 eV (PAW, Γ point, dipole correction) then relaxed it for up to 12 steps, towards 0.12 eV/Å. Atoms tagged 0 stayed where the potentials put them, and those tagged 2 moved as one body. The undoped stacks' and crystalline oxides' values were calculated beforehand in the DFT code, with the same PAW files. A threshold shift is the vacuum step of a blank, which is the same stack with a layer of HfO₂, less this stack's.", "check_against_measurements": "This method missed its check: for six elements, differences between mean shifts were 0.32 V off, where 0.25 was allowed and predicting no change gives 0.44. That supports a large change's direction, and not its size. The other quantities are unchecked. Measured with Sr alone, in other stacks: the most negative of five caps of unknown dose (Kirsch et al., Applied Physics Letters, 2008), whose shifts were 0.25 to 0.6 V in size (Sivasubramani et al., VLSI Symposium 2007). No measured shift was compared for V.", "limits": "There is no silicon channel, gate metal or fixed charge, and the layer was put at the interface by hand. The potentials have no explicit long-range electrostatics. PET-MAD's energies favour large dipoles more than r²SCAN's do, so it probably exaggerates differences between layers. The slab's free faces can set its gap. The melt's height is fixed by an assumed volume for each oxide, which the added thickness mostly repeats.", "note": "This is one small glass. Its step scatters from glass to glass by 0.6 to 1.2 V, depending on the layer, so only the mean of many is a prediction. A state's shares are as the DFT code divides it among the atoms, and another division would give other shares.", "zero_of_the_shifts": "The blank only adds HfO₂ to HfO₂, which should shift nothing, yet its vacuum step lies 0.26 ± 0.05 V from that of the stack with no layer, for an unknown cause. So the zero of these shifts is unsure by about that much, and those from the blank were mostly more negative than the measured ones.", "threshold_shift_of_all_cells_V": {"mean": -0.966, "standard_error": 0.083, "cells": 128, "mean_from_the_stack_with_no_layer": -0.702}, "r2SCAN": {"vacuum_step_hafnia_less_silica_eV": -0.37, "slab_gap_eV": 1.503, "highest_filled_state_shares": {"O": 0.95, "Si": 0.02, "Hf": 0.02, "Sr": 0.01, "V": 0.0}, "lowest_empty_state_shares": {"O": 0.25, "Si": 0.0, "Hf": 0.03, "Sr": 0.0, "V": 0.72}, "threshold_shift_V": -1.058, "largest_force_left_eV_per_angstrom": 0.088, "dopants": {"Sr": {"effective_coordination_number": 5.46, "oxygen_bond_angstrom": 2.535, "share_of_its_oxygens_on_Si": 0.64, "share_of_its_oxygens_on_Hf": 0.56}, "V": {"effective_coordination_number": 3.92, "oxygen_bond_angstrom": 1.72, "share_of_its_oxygens_on_Si": 0.25, "share_of_its_oxygens_on_Hf": 0.5}}, "Si_O_Si_bridges": 41, "oxygens_on_one_Si": 14, "O_O_bonds": 0}, "structure_from_the_learned_potentials": {"cell_angstrom": [10.5, 10.5, 29.0], "elements": "O Si Si Si O O O Si O O O Si Si O Si O Si Si Si O Si O O Si O O O Si Si O O O O O Si O O Si O O Si O O O O Si O O Si O O O O Si O Si O O O Si Si O O Si O O O O O O O O O O O O O O O Hf O O O Hf O O O Hf O O Hf O Hf O O O O Hf O O O Hf O O Hf O O Hf Hf Hf O O O Hf O Hf O O O O O Hf Hf Hf Hf O O O Hf Hf O O Hf O O O Hf Hf Hf O Hf O O O O Sr Sr O O Sr O V O O O Sr Sr O O V O O Sr", "tags": "0011110000011011100100011010011000111010011111001101010011111000110111101221211111121212122121112112222112212112212122121212211112221222112122211111111111111111111", "positions_angstrom": [[3.377, 3.662, 5.72], [4.443, 4.417, 6.704], [7.198, 6.623, 8.861], [1.199, 2.604, 10.874], [9.676, 8.3, 11.575], [10.247, 1.08, 14.78], [4.053, 10.207, 8.169], [3.452, 9.07, 7.166], [10.32, 10.194, 5.534], [0.429, 7.787, 6.817], [9.6, 4.135, 7.032], [2.692, 0.424, 12.248], [4.016, 0.213, 9.709], [0.727, 4.237, 5.077], [2.154, 6.191, 14.041], [3.771, 1.78, 9.556], [9.982, 6.951, 12.57], [1.226, 7.245, 8.166], [0.24, 4.218, 8.15], [1.057, 6.791, 12.956], [5.361, 7.169, 6.649], [0.87, 9.965, 7.989], [9.397, 2.346, 5.043], [9.6, 8.476, 9.942], [0.667, 1.535, 9.747], [4.699, 8.564, 6.262], [9.806, 4.417, 15.335], [9.644, 3.925, 5.445], [10.428, 0.563, 8.664], [10.432, 3.178, 11.727], [9.431, 10.076, 9.552], [4.219, 6.012, 6.582], [7.773, 5.666, 7.676], [6.551, 6.678, 5.657], [9.369, 4.185, 11.024], [5.019, 3.778, 10.69], [9.939, 4.043, 9.509], [0.819, 9.331, 6.489], [1.768, 6.518, 15.584], [2.749, 7.837, 8.004], [1.814, 3.294, 5.923], [8.339, 7.674, 9.333], [3.934, 9.574, 14.939], [1.725, 10.24, 13.391], [2.48, 4.642, 13.924], [1.198, 0.324, 14.878], [6.019, 4.172, 6.312], [0.948, 5.666, 8.262], [5.599, 0.049, 12.076], [5.438, 10.481, 10.447], [9.992, 1.498, 7.411], [9.484, 5.665, 11.677], [1.41, 1.772, 5.513], [3.8, 3.371, 9.676], [2.364, 9.515, 6.038], [7.235, 5.285, 6.167], [2.049, 1.874, 12.028], [2.275, 3.696, 10.244], [0.512, 7.852, 9.484], [9.051, 3.98, 16.674], [6.416, 4.57, 11.15], [4.112, 3.984, 8.229], [5.928, 7.349, 8.177], [10.37, 1.303, 5.829], [5.356, 8.973, 12.534], [7.824, 3.706, 11.001], [1.483, 3.366, 7.521], [6.925, 0.633, 12.64], [2.868, 10.158, 10.797], [6.194, 4.886, 12.682], [6.645, 5.827, 10.144], [8.346, 4.826, 5.05], [0.717, 9.734, 16.014], [3.369, 5.331, 22.139], [10.368, 0.08, 22.136], [7.466, 3.862, 16.427], [6.867, 7.858, 21.949], [8.385, 9.567, 15.614], [9.494, 5.256, 17.648], [3.546, 9.25, 19.882], [4.57, 3.89, 20.006], [1.634, 1.635, 20.3], [5.434, 9.856, 16.859], [10.369, 3.857, 23.525], [1.664, 9.381, 20.405], [8.617, 2.563, 23.896], [8.932, 3.876, 19.936], [1.618, 1.193, 22.419], [7.724, 0.069, 17.703], [5.117, 7.815, 23.905], [3.369, 3.855, 23.522], [8.601, 1.26, 20.36], [5.12, 1.192, 22.419], [1.619, 6.065, 20.338], [3.422, 7.644, 18.826], [7.217, 7.855, 17.595], [3.367, 2.604, 21.936], [9.586, 0.489, 16.752], [5.04, 1.06, 20.38], [1.622, 5.003, 23.956], [3.368, 0.077, 22.133], [8.618, 6.449, 22.436], [1.617, 2.563, 23.89], [6.033, 7.984, 15.062], [3.506, 5.713, 19.645], [8.618, 10.26, 23.953], [10.369, 5.333, 22.144], [6.923, 7.536, 19.711], [10.367, 9.112, 23.532], [3.987, 0.888, 16.587], [5.217, 2.183, 15.812], [5.118, 2.562, 23.891], [10.361, 2.608, 21.938], [10.307, 2.304, 19.596], [5.119, 5.002, 23.955], [10.243, 5.528, 19.497], [10.359, 7.859, 21.95], [8.616, 7.816, 23.911], [3.663, 2.6, 17.702], [6.867, 2.606, 21.936], [3.426, 0.222, 18.5], [8.618, 1.196, 22.422], [6.932, 0.386, 19.627], [5.12, 6.444, 22.433], [6.87, 3.855, 23.524], [0.911, 3.87, 18.99], [8.224, 9.168, 19.949], [5.147, 5.011, 15.61], [5.462, 3.876, 17.133], [3.368, 9.111, 23.528], [6.87, 5.331, 22.141], [1.619, 10.258, 23.95], [10.315, 9.062, 19.894], [5.117, 10.258, 23.951], [1.616, 7.816, 23.903], [8.62, 5.004, 23.957], [6.867, 3.888, 19.959], [3.504, 2.167, 19.675], [6.868, 9.11, 23.531], [5.224, 6.56, 20.401], [1.618, 6.445, 22.433], [6.869, 0.078, 22.136], [3.366, 7.856, 21.948], [8.523, 6.438, 20.353], [3.613, 5.127, 17.798], [1.686, 3.997, 16.345], [8.871, 10.061, 13.258], [3.583, 7.102, 13.825], [4.232, 0.798, 12.701], [4.496, 3.407, 13.693], [9.107, 7.296, 13.858], [4.714, 8.42, 14.05], [9.639, 2.501, 17.338], [2.335, 1.332, 15.473], [6.586, 2.363, 18.785], [7.334, 5.614, 14.612], [3.997, 7.076, 16.586], [10.434, 7.534, 18.721], [6.482, 5.195, 18.566], [6.988, 9.25, 16.668], [5.692, 9.192, 19.703], [10.355, 0.244, 18.587], [10.137, 7.321, 16.236]]}, "structure_after_r2SCAN": {"cell_angstrom": [10.5, 10.5, 29.0], "elements": "O Si Si Si O O O Si O O O Si Si O Si O Si Si Si O Si O O Si O O O Si Si O O O O O Si O O Si O O Si O O O O Si O O Si O O O O Si O Si O O O Si Si O O Si O O O O O O O O O O O O O O O Hf O O O Hf O O O Hf O O Hf O Hf O O O O Hf O O O Hf O O Hf O O Hf Hf Hf O O O Hf O Hf O O O O O Hf Hf Hf Hf O O O Hf Hf O O Hf O O O Hf Hf Hf O Hf O O O O Sr Sr O O Sr O V O O O Sr Sr O O V O O Sr", "tags": "0011110000011011100100011010011000111010011111001101010011111000110111101221211111121212122121112112222112212112212122121212211112221222112122211111111111111111111", "positions_angstrom": [[3.377, 3.662, 5.72], [4.443, 4.417, 6.704], [7.199, 6.618, 8.861], [1.236, 2.543, 10.896], [9.709, 8.204, 11.567], [10.267, 0.782, 14.682], [4.053, 10.207, 8.169], [3.452, 9.07, 7.166], [10.32, 10.194, 5.534], [0.429, 7.787, 6.817], [9.6, 4.135, 7.032], [2.691, 0.264, 12.191], [4.037, 0.187, 9.699], [0.727, 4.237, 5.077], [2.257, 5.901, 13.814], [3.792, 1.754, 9.554], [10.056, 6.81, 12.497], [1.226, 7.245, 8.166], [0.24, 4.218, 8.15], [1.141, 6.554, 12.767], [5.361, 7.169, 6.649], [0.87, 9.965, 7.989], [9.397, 2.346, 5.043], [9.608, 8.454, 9.944], [0.686, 1.513, 9.739], [4.699, 8.564, 6.262], [9.909, 4.018, 15.179], [9.644, 3.925, 5.445], [10.428, 0.563, 8.664], [10.46, 3.133, 11.72], [9.446, 10.06, 9.569], [4.219, 6.012, 6.582], [7.773, 5.666, 7.676], [6.551, 6.678, 5.657], [9.375, 4.092, 10.992], [5.057, 3.732, 10.66], [9.945, 3.969, 9.485], [0.819, 9.331, 6.489], [1.891, 6.196, 15.366], [2.749, 7.837, 8.004], [1.814, 3.294, 5.923], [8.335, 7.676, 9.326], [3.974, 9.217, 14.739], [1.723, 9.994, 13.26], [2.583, 4.354, 13.663], [1.216, 0.032, 14.766], [6.019, 4.172, 6.312], [0.948, 5.666, 8.262], [5.625, -0.074, 12.035], [5.464, 10.439, 10.408], [9.992, 1.498, 7.411], [9.453, 5.591, 11.583], [1.41, 1.772, 5.513], [3.818, 3.341, 9.674], [2.364, 9.515, 6.038], [7.235, 5.285, 6.167], [2.039, 1.719, 12.016], [2.307, 3.644, 10.277], [0.518, 7.847, 9.477], [9.13, 3.607, 16.516], [6.454, 4.514, 11.11], [4.112, 3.984, 8.229], [5.928, 7.349, 8.177], [10.37, 1.303, 5.829], [5.493, 8.819, 12.409], [7.833, 3.61, 10.941], [1.483, 3.366, 7.521], [6.913, 0.593, 12.607], [2.88, 10.066, 10.714], [6.261, 4.815, 12.643], [6.666, 5.787, 10.123], [8.346, 4.826, 5.05], [0.775, 9.419, 15.882], [3.412, 4.941, 21.973], [10.411, -0.31, 21.97], [7.548, 3.487, 16.266], [6.911, 7.468, 21.782], [8.421, 9.247, 15.489], [9.563, 4.89, 17.478], [3.58, 8.868, 19.709], [4.604, 3.521, 19.825], [1.68, 1.24, 20.138], [5.472, 9.517, 16.669], [10.412, 3.467, 23.358], [1.711, 8.99, 20.269], [8.66, 2.173, 23.73], [8.99, 3.502, 19.8], [1.662, 0.804, 22.252], [7.759, -0.298, 17.587], [5.161, 7.426, 23.738], [3.412, 3.466, 23.355], [8.655, 0.876, 20.202], [5.163, 0.803, 22.252], [1.668, 5.683, 20.17], [3.473, 7.27, 18.641], [7.239, 7.488, 17.434], [3.41, 2.214, 21.769], [9.616, 0.151, 16.653], [5.075, 0.689, 20.216], [1.666, 4.613, 23.789], [3.412, -0.312, 21.966], [8.662, 6.059, 22.27], [1.661, 2.173, 23.723], [6.102, 7.67, 14.888], [3.551, 5.34, 19.463], [8.662, 9.87, 23.786], [10.412, 4.943, 21.977], [6.963, 7.168, 19.56], [10.411, 8.723, 23.365], [4.031, 0.55, 16.427], [5.274, 1.829, 15.657], [5.162, 2.172, 23.724], [10.404, 2.218, 21.771], [10.363, 1.931, 19.458], [5.162, 4.612, 23.788], [10.291, 5.151, 19.342], [10.403, 7.47, 21.783], [8.659, 7.427, 23.744], [3.733, 2.237, 17.553], [6.91, 2.216, 21.77], [3.471, -0.152, 18.332], [8.661, 0.806, 22.255], [6.969, 0.011, 19.506], [5.164, 6.055, 22.266], [6.913, 3.465, 23.358], [0.962, 3.49, 18.832], [8.258, 8.791, 19.804], [5.253, 4.678, 15.484], [5.531, 3.509, 17.004], [3.412, 8.721, 23.361], [6.914, 4.941, 21.974], [1.663, 9.868, 23.783], [10.359, 8.69, 19.771], [5.161, 9.868, 23.784], [1.659, 7.427, 23.736], [8.664, 4.614, 23.79], [6.931, 3.53, 19.825], [3.544, 1.792, 19.522], [6.912, 8.721, 23.364], [5.273, 6.168, 20.229], [1.662, 6.056, 22.266], [6.913, -0.312, 21.97], [3.41, 7.466, 21.781], [8.553, 6.045, 20.187], [3.659, 4.756, 17.615], [1.772, 3.64, 16.122], [8.821, 9.907, 13.197], [3.688, 6.793, 13.563], [4.228, 0.608, 12.662], [4.665, 3.173, 13.585], [9.237, 7.077, 13.832], [4.807, 8.109, 13.854], [9.686, 2.138, 17.209], [2.368, 1.026, 15.34], [6.642, 2.002, 18.653], [7.469, 5.357, 14.577], [4.085, 6.715, 16.407], [10.474, 7.166, 18.595], [6.543, 4.804, 18.403], [7.035, 8.91, 16.538], [5.728, 8.816, 19.545], [10.397, -0.138, 18.449], [10.306, 7.014, 16.132]]}, "run_times": ["melt and quench of 2 cells with the learned potential PET-MAD, 64 runs (163 atoms): 2,560 to 5,248 s each on 4 vCPUs (AMD EPYC, Intel Xeon).", "r²SCAN relaxation, 128 runs (163 atoms): 107 to 1,574 s each on 16 vCPUs (AMD EPYC, Intel Xeon).", "HSE06 single point, 4 runs (163 atoms): 439 to 1,027 s each on 16 vCPUs (AMD EPYC, Intel Xeon)."]}